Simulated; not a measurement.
{"formula": "C10H13O11Pr", "space_group": "P-1", "property": "Bader charges", "method": {"name": "r²SCAN+rVV10, with Bader's analysis of the density", "program": "our DFT code", "known_error": "In our tests on ten compounds of lanthanides with 4f in the core, our DFT code's charge on the lanthanide was 0.03 to 0.08 e higher than VASP's, and no other element's differed by more."}, "notes": ["Sites are numbered by element in the order of the structure's list, and are given only where an element's atoms differ by 0.05 e or more.", "A Bader charge is not an oxidation state: in a salt it's usually smaller, and in an alloy it also counts how the atoms share the space.", "Our own script averages the atoms' charges, and gives any maximum of the density on a bond between two like atoms of a non-metal or metalloid to those atoms.", "The remaining notes are on the crystal's structure and ground state.", "Pr is calculated as trivalent, with its 4f electrons held in the core, so their moment and levels are left out. Its PAW file is pslibrary's, regenerated with an added f projector that was set by agreement with VASP.", "Pr's filled 4f level can really lie above the anions' bands, and narrow the gap greatly.", "The gap in r²SCAN+rVV10 is usually too narrow, unless a real 4f level lies inside it."], "values": {"mean_charges_e": {"Pr": 2.37, "H": 0.42, "C": 0.61, "O": -1.27}, "charges_of_unlike_sites_e": {"H1": 0.61, "H2": 0.64, "H3": 0.62, "H4": 0.63, "H5": 0.64, "H6": 0.63, "H7": 0.09, "H8": 0.09, "H9": 0.64, "H10": 0.1, "H11": 0.08, "H12": 0.65, "H13": 0.07, "C1": 1.73, "C2": 0.46, "C3": 1.67, "C4": -0.01, "C5": 1.7, "C6": 0.0, "C7": -0.01, "C8": -0.01, "C9": 0.55, "C10": -0.02, "O1": -1.25, "O2": -1.28, "O3": -1.26, "O4": -1.3, "O5": -1.27, "O6": -1.27, "O7": -1.29, "O8": -1.3, "O9": -1.28, "O10": -1.16, "O11": -1.29}, "mean_basin_volumes_Å3": {"Pr": 16.4, "H": 3.4, "C": 8.5, "O": 15.9}}, "structure": {"cell": {"a": 8.915, "b": 8.886, "c": 9.7, "alpha": 73.31, "beta": 68.99, "gamma": 68.52}, "sites": [["Pr", "2i", 0.2239, 0.0392, 0.0319], ["H", "2i", 0.0424, 0.8833, 0.3457], ["H", "2i", 0.0601, 0.3693, 0.2705], ["H", "2i", 0.0506, 0.4673, 0.8], ["H", "2i", 0.0709, 0.5838, 0.3631], ["H", "2i", 0.0947, 0.0331, 0.7342], ["H", "2i", 0.1102, 0.5864, 0.5077], ["H", "2i", 0.2509, 0.1333, 0.4961], ["H", "2i", 0.2811, 0.5249, 0.0952], ["H", "2i", 0.2762, 0.7121, 0.2732], ["H", "2i", 0.2892, 0.4763, 0.9273], ["H", "2i", 0.2996, 0.5936, 0.7053], ["H", "2i", 0.4535, 0.7528, 0.1969], ["H", "2i", 0.4211, 0.6609, 0.4351], ["C", "2i", 0.1108, 0.7087, 0.9832], ["C", "2i", 0.2769, 0.5756, 0.9794], ["C", "2i", 0.3288, 0.1952, 0.714], ["C", "2i", 0.3476, 0.195, 0.4523], ["C", "2i", 0.3621, 0.1718, 0.2002], ["C", "2i", 0.4038, 0.2348, 0.5504], ["C", "2i", 0.3978, 0.6531, 0.6632], ["C", "2i", 0.4165, 0.2299, 0.2985], ["C", "2i", 0.4588, 0.6886, 0.7603], ["C", "2i", 0.4672, 0.6913, 0.5095], ["O", "2i", -0.0025, 1.0171, 0.7218], ["O", "2i", 0.016, 0.3285, 0.0066], ["O", "2i", 0.0198, 0.523, 0.7076], ["O", "2i", 0.1046, 0.854, 0.9791], ["O", "2i", 0.1183, 0.6398, 0.4032], ["O", "2i", 0.2072, 0.1922, 0.2258], ["O", "2i", 0.2331, 0.1034, 0.7636], ["O", "2i", 0.339, 0.7785, 0.1893], ["O", "2i", 0.3596, 0.2492, 0.8055], ["O", "2i", 0.413, 0.644, 0.9107], ["O", "2i", 0.4693, 0.0958, 0.0971]], "relaxed_in": "r²SCAN+rVV10", "starting_structure": "a measured one from the Crystallography Open Database"}, "ground_state": {"method": "r²SCAN+rVV10", "program": "our DFT code", "energy_above_hull_meV_per_atom": 122, "magnetic_order_without_4f_moments": "none"}, "notes_on_the_results": {"notes": ["The basins leave out 3% of the cell, where the density is under 0.001 electrons per bohr³."]}, "run_times": {"this_property": ["Our DFT code, r²SCAN+rVV10 single point with Bader charges (70 atoms, 80 k-points): 68 s on 16 vCPUs (AMD EPYC)."]}}